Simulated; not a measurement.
{"formula": "Hf2CoSi2", "space_group": "C2/m", "property": "altermagnetism and spin splitting", "method": {"name": "r²SCAN", "program": "dft", "known_error": "Its classing of a given order agreed with a second analysis for all 137 antiferromagnets in our tests, so it is as sure as the calculated order and structure."}, "notes": ["The values leave out spin–orbit coupling.", "The remaining notes are on the crystal's structure and ground state.", "r²SCAN can give a metal moments that are too large, or that the real one lacks, and can choose the wrong order."], "values": {"is_altermagnet": false, "largest_spin_moment_within_a_sphere_μB": 0.81}, "structure": {"cell": {"a": 9.708, "b": 3.882, "c": 9.315, "beta": 118.5}, "sites": [["Hf", "4i", 0.0025, 0, 0.1756], ["Hf", "4i", 0.1868, 0, 0.5998], ["Co", "4i", 0.275, 0, 0.1277], ["Si", "4i", 0.3558, 0, 0.9301], ["Si", "4i", 0.4864, 0, 0.6235]], "relaxed_in": "r²SCAN", "starting_structure": "a calculated one, made by putting other elements into a structure from the Materials Project or the Crystallography Open Database and relaxing it with the learned potential PET-OMat"}, "ground_state": {"method": "r²SCAN", "program": "dft", "energy_above_hull_meV_per_atom": 0, "magnetic_order": "antiferromagnetic"}, "notes_on_the_results": {"notes": ["In the calculated order, spins are parallel out to 3.88 Å, and opposed in all of the Co–Co pairs at 4.70 Å and in all at 5.23 Å. The real crystal's pattern can be another.", "It isn't an altermagnet, since a translation takes one spin's atoms to the other's, which makes the two spins' bands the same at every k-point. None of the orders that were searched is one."]}}